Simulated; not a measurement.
{"formula": "C12H12Cl4N2O2Pu", "space_group": "P-1", "property": "relaxed structure and formation energy", "method": {"name": "r²SCAN+rVV10", "program": "dft", "known_error": "On molecular and organic crystals with hydrogen in our tests, none with a Hubbard U, it put 14 formation energies 0.1 eV per atom below their measured enthalpies, and made volumes 5% too small, on average."}, "notes": ["The values with spin–orbit coupling rest on a further run, with no atom moved and the spins started along c. All the others leave it out. With Pa to Cm we haven't tested the coupling's effect on the formation energy against measurement, and it can differ much between functionals and between programs.", "The hull is built from a list of measured and predicted phases of these elements, in the same method. Most of those were relaxed by a learned potential and then loosely by DFT, which in a few left the potential's cell as it was.", "In our tests the cohesive energies of Th to Cm missed by up to 1 eV per atom.", "The density takes Pu's mass number as 244.", "The formation energy leaves out zero-point energy, which matters with so much hydrogen, and in our tests those of compounds rich in N–H bonds lay 0.06 to 0.19 eV per atom below their measured enthalpies.", "The cohesive energy is relative to free atoms, and not to free molecules.", "An organic compound can lie far above the hull and still keep, since its bonds change only over high barriers.", "The groups are judged by their atoms' distances, and leave out bonds to metals.", "A label such as H1 counts that element's sites, in the structure's order.", "Our list of phases has no other structure of this formula, so none was compared.", "A partly filled 5f shell has several states in r²SCAN, and a calculation can end in one that is up to 0.1 eV per atom above the lowest, with another gap and another ranking of the magnetic orders.", "The moments on plutonium are the spins alone, without the orbital moment, which opposes the spin and is usually as large or larger. The real moments on plutonium, and their order, may be quite different, or they may vanish.", "Plutonium has no stable isotope, so this crystal is radioactive.", "r²SCAN+rVV10 can choose the wrong magnetic order, or give one to a crystal that really has none."], "caution": "Some of these results are doubtful; see the notes after them.", "structure": {"cell": {"a": 6.848, "b": 8.126, "c": 8.227, "alpha": 80.94, "beta": 74.99, "gamma": 65.7}, "sites": [["N", "2i", 0.44, 0.3105, 0.7614], ["H", "2i", 0.1045, 0.7751, 0.5366], ["H", "2i", 0.1502, 0.3211, 0.416], ["H", "2i", 0.2654, 0.5284, 0.9113], ["H", "2i", 0.3332, 0.2499, 0.8197], ["H", "2i", 0.3839, 0.9023, 0.3934], ["H", "2i", 0.4686, 0.3233, 0.2171], ["Pu", "1a", 0, 0, 0], ["C", "2i", 0.0999, 0.458, 0.4514], ["C", "2i", 0.2374, 0.7039, 0.4364], ["C", "2i", 0.2589, 0.5399, 0.3838], ["C", "2i", 0.39, 0.7765, 0.3605], ["C", "2i", 0.409, 0.4695, 0.8134], ["C", "2i", 0.4429, 0.452, 0.2588], ["O", "2i", 0.2184, 0.8007, 0.0357], ["Cl", "2i", 0.1577, 0.2011, 0.113], ["Cl", "2i", 0.237, 0.0359, 0.6956]], "relaxed_in": "r²SCAN+rVV10", "before_relaxation": {"source": "a measured one from the Crystallography Open Database", "space_group": "P-1", "cell": {"a": 6.9, "b": 8.077, "c": 8.304, "alpha": 81.33, "beta": 74.56, "gamma": 66.51}, "sites": [["N", "2i", 0.4428, 0.308, 0.76], ["H", "2i", 0.1205, 0.7648, 0.5243], ["H", "2i", 0.1359, 0.3356, 0.4286], ["H", "2i", 0.2903, 0.5257, 0.8979], ["H", "2i", 0.351, 0.2583, 0.8075], ["H", "2i", 0.379, 0.8889, 0.3973], ["H", "2i", 0.4596, 0.3411, 0.2245], ["Pu", "1a", 0, 0, 0], ["C", "2i", 0.098, 0.4574, 0.4528], ["C", "2i", 0.2389, 0.7049, 0.437], ["C", "2i", 0.259, 0.5413, 0.3837], ["C", "2i", 0.3913, 0.7777, 0.3623], ["C", "2i", 0.4126, 0.4677, 0.8123], ["C", "2i", 0.4395, 0.4547, 0.2594], ["O", "2i", 0.2157, 0.8084, 0.0397], ["Cl", "2i", 0.1507, 0.2077, 0.1094], ["Cl", "2i", 0.233, 0.0366, 0.6971]]}}, "values": {"formation_energy_eV_per_atom": -0.482, "energy_above_hull_meV_per_atom": 230, "cohesive_energy_eV_per_atom": 4.87, "band_gap_eV": 1.52, "gap_is_direct": false, "least_direct_gap_eV": 1.54, "density_g_per_cm3": 2.49, "volume_Å3_per_atom": 12.19, "magnetic_order": "ferromagnetic", "kind_of_order_is_decided_in_this_method": false, "net_moment_μB_per_formula_unit": 2.0, "formation_energy_with_spin_orbit_eV_per_atom": -0.491, "band_gap_with_spin_orbit_eV": 1.45, "covalent_groups_of_non_metals_per_formula_unit": {"C12H12N2": 1}, "dimensions_of_bonding": 0, "is_polar": false, "nearest_neighbours_Å": {"N–H": 1.02, "H–C": 1.08, "C–C": 1.35, "Pu–O": 1.74, "H–Cl": 2.45}, "neighbours": {"N": "1 H at 1.02 Å and 2 C at 1.34 Å (C–N–C 123°)", "H1, H2, H3, H5 and H6": "1 C at 1.08 Å", "H4": "1 N at 1.02 Å, facing 1 Cl at 2.45 Å (N–H···Cl 135°)", "Pu": "2 O at 1.74 Å (180° apart) and 4 Cl (2 at 2.65 and 2 at 2.67 Å) [PuO₂Cl₄ octahedron, uneven bonds]", "C1, C2 and C6": "1 H at 1.08 Å and 2 C at 1.35 to 1.45 Å (C–C–C 120 to 124°)", "C3": "3 C (1 at 1.40, 1 at 1.41 and 1 at 1.45 Å)", "C4 and C5": "1 H at 1.08 Å, 1 N at 1.34 Å and 1 C at 1.37 to 1.38 Å (N–C–C 119 to 120°)", "O": "1 Pu at 1.74 Å", "Cl1 and Cl2": "1 H at 2.45 to 2.52 Å (bonded to another atom) and 1 Pu at 2.65 to 2.67 Å"}, "lowest_mixture_of_other_formulas": [{"formula": "NH4Cl", "space_group": "P-43m", "share_of_atoms": 0.364, "formation_energy_eV_per_atom": -0.706, "structure_is_from": "the Materials Project"}, {"formula": "C", "share_of_atoms": 0.353}, {"formula": "(H3O)Cl·3H2O", "space_group": "P2_1", "share_of_atoms": 0.121, "formation_energy_eV_per_atom": -1.045, "structure_is_by_analogy": true}, {"formula": "PuCl3", "space_group": "P6_3/m", "share_of_atoms": 0.069, "formation_energy_eV_per_atom": -2.514, "structure_is_from": "the Materials Project"}, {"formula": "CH4", "space_group": "I-43m", "share_of_atoms": 0.054, "formation_energy_eV_per_atom": -0.258, "structure_is_from": "the Materials Project"}, {"formula": "PuO2", "space_group": "Fm-3m", "share_of_atoms": 0.039, "formation_energy_eV_per_atom": -3.627, "structure_is_from": "the Materials Project"}], "energy_above_that_mixture_meV_per_atom": 230}, "measured": ["Measured at 100 K: a = 6.900 Å, b = 8.077 Å, c = 8.304 Å, α = 81.33°, β = 74.56° and γ = 66.51° (Wilson et al., Inorganic chemistry, 2014; COD 4337541). The relaxed volume is 1.5% smaller. In the measured cell, the relaxed fractional coordinates put every atom but H within 0.07 Å of its measured place, and every H within 0.18 Å. A measured place of H is often rough, above all where it was found with X-rays, which hardly see H and put it too near the atom that it is bonded to.", "Measured: volume 12.38 Å³/atom (100 K, diffraction)."], "notes_on_the_results": {"notes": ["DFT reaches this structure both by itself and after a learned potential has taken the relaxation's first steps. No distortion of lower symmetry was looked for, except any that an order of spins or orbitals brings, so the crystal may be unstable against one.", "The strongest bonds, judged by their lengths, form separate C₁₂H₁₂N₂ and PuCl₄O₂ groups, and the shortest contact between those is H–O at 2.45 Å. Between atoms other than H it is N–O at 2.98 Å.", "The formation energy is relative to N₂ molecules, H₂ molecules, distorted δ-Pu (not its usual form, antiferromagnetic in r²SCAN+rVV10, unlike the real metal), graphite, O₂ molecules and Cl₂ molecules.", "The magnetic order is undecided, since the lowest states are too close to rank with confidence.", "The band gap is indirect, from the zone-boundary point k = (0.5, 0, 0.5) to the zone-boundary point k = (0, 0, 0.5). Both edges of the gap belong to the majority spin. The least direct gap within one spin lies at Γ. r²SCAN puts the filled 5f levels of plutonium too high and the empty ones too low, so the real gap may be much wider than r²SCAN's. Here k is in the reciprocal axes of the conventional cell."]}, "run_times": {"relaxation_and_ground_state": ["The learned potential PET-OMat, first guess at the structure, which DFT may not use (33 atoms): 20 s on 4 vCPUs (AMD EPYC).", "r²SCAN+rVV10 single point, 26 runs: from 11 s (33 atoms, 18 k-points, light settings) to 4.7 min (66 atoms, 12 k-points, spin-polarised, light settings) on 16 vCPUs, summing to 36 min.", "r²SCAN+rVV10 single point (66 atoms, 64 k-points, spin-polarised): 9.1 min on 32 vCPUs (Intel Xeon).", "r²SCAN+rVV10 relaxation, 7 runs (spin-polarised): from 74 s (33 atoms, 24 k-points, 2 steps) to 11 min (33 atoms, 3×3×3 k-mesh, 20 steps) on 16 vCPUs, summing to 38 min.", "r²SCAN+rVV10 relaxation, 2 runs (66 atoms, spin-polarised): 10 min (12 k-points, 7 steps) and 11 min (64 k-points, 2 steps) on 32 vCPUs (Intel Xeon).", "r²SCAN+rVV10 single point with band energies, 3 runs (33 atoms, spin-polarised): from 68 s (18 k-points, bands at 19 k-points) to 2.8 min (120 k-points, bands at 60 k-points) on 16 vCPUs, summing to 6.5 min.", "r²SCAN+rVV10+SOC single point with band energies (33 atoms, 18 k-points, bands at 19 k-points): 6.6 min on 16 vCPUs (Intel Xeon).", "Together these used 40 vCPU-hours."]}}